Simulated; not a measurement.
{"formula": "CaMg2Rh", "space_group": "Cmcm", "property": "orbital make-up of the electronic states", "method": {"name": "r²SCAN, with Löwdin's projections of the states", "program": "our DFT code", "known_error": "In our tests on 61 crystals, our DFT code and VASP agreed within 0.05 eV on a centre and 1 point on a share nine times in ten, but another choice of orbitals often changes a share by 10 to 60% of itself, and typically moves a centre by 0.1 eV, or by 0.3 for an early metal's d and 0.7 for a metal's p."}, "notes": ["Our DFT code projects the states on free atoms' orbitals, made orthogonal by Löwdin's method, and our own script averages over energy, so counts and shares are approximate.", "A shell's centre is the mean energy of the middle 80% of its filled states, over all its element's atoms, and its marks are the means around their 10% and 90% points. Its count includes its share of the bonds, so a formally empty shell has one too.", "Energies are from the Fermi level, and states are counted down to −12 eV. A shell may have gaps between its marks, so its centre is a mean and needn't be a level. Weight in a distant band can pull a mark far out, and the centre too.", "Densities of states are of both spins, and are converged to about 5%, except beside narrow peaks and in dips. Those at the Fermi level are averaged over about 0.1 eV, so beside a steep edge they take in its tail.", "The empty d shell of Ca is projected on for the shares, and not for the counts.", "The d shell of Ca is wide enough to take in part of the neighbours' states, so its weight at the Fermi level can be too high."], "caution": "Some of these results are doubtful; see the notes after them.", "structure": {"cell": {"a": 4.253, "b": 10.461, "c": 7.987}, "sites": [["Ca", "4c", 0, 0.0562, 0.25], ["Mg", "8f", 0, 0.3387, 0.0613], ["Rh", "4c", 0, 0.7673, 0.25]], "relaxed_in": "r²SCAN", "starting_structure": "a calculated one from the Alexandria database"}, "values": {"filled_shells": {"Rh 4d": {"electrons_per_atom": 9.1, "centre_eV": -1.95, "lower_mark_eV": -2.8, "upper_mark_eV": -1.2}}, "states_at_the_fermi_level_per_eV_per_atom": 0.42, "mean_states_per_eV_per_atom_in_ranges_from_the_fermi_level": {"−1.5 to 0 eV": 0.51, "−0.3 to 0 eV": 0.48, "0 to 0.3 eV": 0.37, "0 to 1.5 eV": 0.51}, "shares_at_the_fermi_level_percent": {"Ca 3d": 21, "Rh 4d": 20, "the rest": 59}, "states_at_the_fermi_level_per_eV_per_atom_of_its_element": {"Ca 3d": 0.36, "Rh 4d": 0.34}}, "ground_state": {"method": "r²SCAN", "program": "our DFT code", "energy_above_hull_meV_per_atom": 15, "magnetic_order": "none"}, "notes_on_the_results": {"notes": ["Within 1.5 eV of the Fermi level the density of states, per eV and atom and averaged over about 0.1 eV, is highest (1.03) at the lower end of that range. Within 1.5 eV of the Fermi level it is lowest (0.36) at +0.15 eV.", "The rest of the states lies in shells that aren't named, such as most elements' outer s, or in no orbital, as between the atoms. At the Fermi level it is so large that the named shells are a poor description. Most metals' empty p shells aren't projected on, so their neighbours' counts and shares take in part of that weight.", "The remaining notes are on the crystal's structure and ground state.", "The crystal lies 15 meV per atom above another structure of this formula, one built by analogy with a form of CaRhGa₂, in space group Pnma."]}, "run_times": {"this_property": ["Our DFT code, r²SCAN single point with density of states, 2 runs (8 atoms, 405 k-points, 2,601-point k-mesh for the density of states): 16 to 19 s each on 16 vCPUs (AMD EPYC).", "Of these, the runs added for the analysis of the shells (methods run: r²SCAN) used 5.1 vCPU-minutes.", "Of these, the runs added for the analysis of the Fermi level (methods run: r²SCAN) used 4.3 vCPU-minutes.", "A calculation may also rest on runs that weren't added for it."]}}